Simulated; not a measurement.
{"fragment": "Ru(acac)3", "formula": "RuC15H21O6", "covered_by": "C2H5*, 7 in the cell, or 4.3 a nm²", "abbreviations": {"acac": "acetylacetonate, C5H7O2"}, "face": "RuAl(100)", "about": "Part of a network of reactions for the thermal atomic layer deposition of RuAl on itself. The slab was cut from the crystal at rev-vdW-DF2's lattice (a = 2.993 Å), and is 8.8 Å thick, with its lowest 57% of atoms held and Al outermost. In rev-vdW-DF2 it had the lowest surface energy of 8 endings of 5 low-index faces that aren't polar, each in its smallest cell, at chemical potentials midway between those of the film's equilibria with its two neighbouring solids. In rev-vdW-DF2's tests of this slab with Cl, CO and an adatom, a finer k-mesh than the energies' moved an energy of adsorption by up to 0.02 eV (0.9%), a wider cell (where the site was the same) by 0.02 eV (0.9%), and more held layers by 0.02 eV (1.2%), where the percentages are of those energies' mean size.", "method": "Plane-wave PAW DFT in our DFT code. rev-vdW-DF2 made the structures and vibrations, from starts that learned potentials proposed, and r²SCAN+rVV10, optB88-vdW and RPBE are single points on those structures. optB88-vdW is close kin to rev-vdW-DF2, so their agreement shows little. RPBE has no dispersion, so it binds large fragments too weakly, to the slab and to each other. A star marks what is adsorbed. Energies are electronic, with no zero-point energy unless they say so. PET-MAD ran with D3 dispersion. The slab is Al72Ru54, with its lowest 72 atoms held, in a cell of 1.61 nm² by 32.5 Å, with a dipole correction. Its k-mesh is 2×2 shifted for structures and 3×3 for energies, which are extrapolated from a Gaussian smearing of 0.2 eV. Each energy had a search for lower electronic states. rev-vdW-DF2's also tested for a magnet, and the other methods have spin only where it found one. In a bond or a structure the slab's atoms are marked (s) and the layer's (l), and z is from the slab's highest atom under the layer alone. Atoms count as bonded within 1.22 times the sum of their covalent radii plus 0.1 Å, and hollows of different stacking aren't told apart. Wavenumbers are with the slab held still, so by the reduced mass the stretch of a bond to one of its atoms is too low, by up to about half where that atom is much the lighter. The layer is held still too, so the stretch of a heavy atom's bond to one of its light atoms can be several times too low. The layer's copies are spectators, and whatever the equation names is added to them. Every structure has that same count, which stay whole on the slab but are arranged anew, and its energy is taken against the layer alone, as its own search arranged it, which needn't be the lowest way. What is added can squeeze the spectators into the rest of a small cell, which can cost more than on a wide face at this coverage. Only a metal atom that is added, bare or in a complex, may bond to spectators, and not if one of its ligands is their like. Any other bond to one counts as another species, and so as another step. Whether such a layer would form, or last at a process's temperature, isn't tested here.", "the_layer_alone_in_rev-vdW-DF2": {"copies_by_their_bonds": {"C to 1 Al": 7}}, "known_errors": ["Against 9 binding energies of H, O and small molecules on Ru, Rh and Ir, derived from measurements, the mean absolute error was 0.33 eV (29% of the mean size) in rev-vdW-DF2, 0.49 (43%) in r²SCAN+rVV10, 0.33 (29%) in optB88-vdW and 0.29 (25%) in RPBE. In rev-vdW-DF2, all of them were too strong. RPBE's error is mostly that of NH₃ and two alkanes, which it binds too weakly or not at all. In rev-vdW-DF2, 7 differences between them of over 0.2 eV (0.61 on average) were 25% off, and 100% had the right sign. So rev-vdW-DF2 missed our pass mark (0.2 eV and 25%, with differences under 50% off and 85% right in sign). Trends between faces are barely tested. No measured case had a halogen, a precursor or a large ligand, or was on Mo or a compound.", "In all 26 whole reactions that were checked against tabulated enthalpies (of metal halides, carbonyls and RuO₄), all four methods put the way from the gaseous precursor to the film too far uphill, by a mean 1.6 to 1.9 eV a molecule (47% to 57% of the mean size). Their spread doesn't show this error, and how it's shared among the steps is unknown.", "That check is of clean faces. Among spectators only two values were checked, water's binding among O on Ru and CO's barrier to burning among O on Rh (with 0.44 of a layer, against the measured 0.5), and the mean absolute error was 0.18 eV (20% of the mean size) in rev-vdW-DF2, 0.33 (37%) in r²SCAN+rVV10, 0.18 (21%) in optB88-vdW and 0.27 (30%) in RPBE. These are too few for a pass.", "A lower arrangement may exist. A fragment that is no step's reactant has seldom had such a start.", "Of 161 random states and tops on covered faces, a search twice as long from another seed found one lower by over 0.1 eV for 29 (18%), by 1.12 eV at most, and only a higher one for 25. It found one for 1 of the 2 that had none.", "In 14 random cases with no spin in the narrower cells, VASP's r²SCAN+rVV10 gave the saddles' heights over their two ends within 0.008 eV of this program's on average (1.0% of their mean size), and 0.04 eV at worst."], "search": "The learned potential PET-MAD relaxed 56 starts, and then 32 changes to the lowest. The starts brought the free molecule down onto the layer or into a hole in it, or took its poses from the clean face, so a lower form may lie behind a barrier. Another learned potential relaxed the lowest again. DFT relaxed 5 of the proposed structures.", "reaction": "Ru(acac)3(g) → Ru(acac)3*", "its_energy_eV": {"covered": {"rev-vdW-DF2": -0.79, "r²SCAN+rVV10": -0.98, "optB88-vdW": -1.3, "RPBE": 4.38, "range": "5.68 eV, 305% of their mean size (0.51 eV without RPBE)", "signs": "differ, but only by RPBE's"}, "clean": {"r²SCAN+rVV10": -3.42, "optB88-vdW": -3.85, "RPBE": -0.87}}, "rise_from_the_clean_face_eV": {"r²SCAN+rVV10": 2.44, "optB88-vdW": 2.56, "RPBE": 5.25, "signs": "agree"}, "in_rev-vdW-DF2": {"bonded": "O to 1 Al (×4)", "bonded_on_the_clean_face": "C to 1 Al; O to 1 Al (×3)", "bonds_to_the_slab_Å": {"O7–Al(s)": [1.85], "O15–Al(s)": [1.81], "O35–Al(s)": [1.78], "O43–Al(s)": [1.86]}, "own_bonds_Å": {"C2–C6": 1.49, "Ru1–O7": 2.19, "C6–O7": 1.39, "C6–C8": 1.34, "Ru1–C10": 2.04, "C8–C10": 1.5, "C10–C11": 1.51, "Ru1–O15": 2.29, "C10–O15": 1.41, "C16–C20": 1.51, "Ru1–O21": 2.0, "C20–O21": 1.29, "C20–C22": 1.4, "C22–C24": 1.4, "C24–C25": 1.51, "Ru1–O29": 2.01, "C24–O29": 1.29, "C30–C34": 1.49, "C34–O35": 1.32, "C34–C36": 1.37, "Ru1–C38": 2.43, "C36–C38": 1.44, "C38–C39": 1.5, "Ru1–O43": 2.25, "C38–O43": 1.34}, "bader_charge_e": -2.48, "bader_charges_e": {"Ru1": 1.14, "C2": 0.03, "C6": 0.43, "O7": -1.29, "C8": -0.02, "C10": 0.4, "C11": 0.03, "O15": -1.29, "C16": 0.02, "C20": 0.71, "O21": -1.06, "C22": -0.07, "C24": 0.72, "C25": 0.02, "O29": -1.06, "C30": 0.02, "C34": 0.64, "O35": -1.37, "C36": -0.02, "C38": 0.57, "C39": 0.02, "O43": -1.32}, "work_function_eV": {"the_layer_alone": 4.21, "with_it": 3.71}, "to_the_nearest_spectators_Å": ["H40–H(l) 2.03", "H12–H(l) 2.04", "H4–H(l) 2.09"], "structure_Å": "Ru1 0.00 0.00 2.87; C2 -0.06 -4.05 2.80; H3 -1.04 -3.84 3.25; H4 -0.24 -4.66 1.90; H5 0.55 -4.63 3.51; C6 0.57 -2.75 2.48; O7 -0.20 -1.86 1.74; C8 1.69 -2.24 3.02; H9 2.30 -2.85 3.69; C10 1.89 -0.75 3.03; C11 2.81 -0.32 4.14; H12 2.94 0.76 4.15; H13 3.80 -0.80 4.05; H14 2.38 -0.64 5.11; O15 2.04 -0.04 1.82; C16 -1.29 -1.80 6.53; H17 -0.90 -2.80 6.27; H18 -2.39 -1.85 6.42; H19 -1.05 -1.58 7.58; C20 -0.73 -0.77 5.60; O21 -0.80 -1.08 4.35; C22 -0.19 0.43 6.10; H23 -0.22 0.56 7.19; C24 0.43 1.45 5.37; C25 1.01 2.63 6.11; H26 0.70 3.57 5.63; H27 0.71 2.64 7.16; H28 2.11 2.59 6.06; O29 0.60 1.48 4.09; C30 -0.07 4.61 3.03; H31 0.97 4.47 3.35; H32 -0.06 5.36 2.21; H33 -0.67 5.01 3.86; C34 -0.59 3.30 2.52; O35 0.16 2.72 1.60; C36 -1.68 2.68 3.07; H37 -2.15 3.19 3.92; C38 -2.05 1.31 2.90; C39 -3.03 0.75 3.89; H40 -4.04 1.13 3.69; H41 -3.06 -0.34 3.85; H42 -2.75 1.06 4.90; O43 -1.85 0.64 1.75; Al(s) -0.06 -1.83 -0.11; Al(s) 2.12 0.16 0.02; Al(s) 0.03 2.41 -0.15; Al(s) -2.09 0.37 -0.08; H(l) -4.86 0.23 2.07; H(l) 4.19 2.33 3.82; H(l) -1.94 -5.86 2.17"}, "run_times": ["a search for a fragment's layers with the learned potential PET-MAD (252 atoms): 12,454 s on 16 vCPUs (Intel Xeon).", "anneals by molecular dynamics, and relaxations with a learned potential, and not DFT (175 atoms): 81 s on one shared H100.", "relaxations with a learned potential, and not DFT, 2 runs (175 to 218 atoms): 2 s each on one shared H100.", "rev-vdW-DF2 relaxation of a slab in our DFT code, 9 runs (175 to 218 atoms): 168 to 3,252 s each on 16 vCPUs (AMD EPYC, Intel Xeon).", "rev-vdW-DF2 single point on a slab in our DFT code, with a search for lower electronic states, 3 runs (175 atoms): 61 to 842 s each on 16 vCPUs (AMD EPYC, Intel Xeon).", "a search for a fragment's poses with the learned potential PET-MAD (169 atoms): 2,971 s on 16 vCPUs (AMD EPYC).", "a search with the learned potential PET-MAD, with no result as it ran out of memory: 1,998 s on 16 vCPUs (AMD EPYC).", "a search for a fragment's poses among spectators with the learned potential PET-MAD (218 atoms): 1,126 s on 32 vCPUs (AMD EPYC).", "r²SCAN+rVV10 single point on a slab in our DFT code, with a search for lower electronic states (175 atoms): 386 s on 16 vCPUs (AMD EPYC).", "optB88-vdW single point on a slab in our DFT code, with a search for lower electronic states (175 atoms): 154 s on 16 vCPUs (AMD EPYC).", "RPBE single point on a slab in our DFT code, with a search for lower electronic states (175 atoms): 101 s on 16 vCPUs (AMD EPYC).", "rev-vdW-DF2 single point on a slab in our DFT code, with a search for lower electronic states, 2 runs (218 atoms): 430 to 557 s each on 32 vCPUs (Intel Xeon).", "rev-vdW-DF2 force constants of an adsorbate by finite differences in our DFT code, 8 runs (218 atoms): 1,341 to 4,504 s each on 16 vCPUs (AMD EPYC, Intel Xeon).", "r²SCAN+rVV10 single point on a slab in our DFT code, with a search for lower electronic states (218 atoms): 196 s on 32 vCPUs (AMD EPYC).", "optB88-vdW single point on a slab in our DFT code, with a search for lower electronic states (218 atoms): 322 s on 32 vCPUs (Intel Xeon).", "RPBE single point on a slab in our DFT code, with a search for lower electronic states (218 atoms): 63 s on 32 vCPUs (AMD EPYC)."]}